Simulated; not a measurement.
{"formula": "Fe13Si3", "space_group": "Amm2", "property": "plasma frequency and Fermi velocity", "method": {"name": "r²SCAN", "program": "The DFT code and BoltzTraP2 26.3.1", "known_error": "In our tests on 28 metals, its plasma frequencies missed the measured ones by 13% in the median and were mostly too high, most of all in the magnets Fe and FeSn, at 1.7 and 2.6 times the measured."}, "notes": ["BoltzTraP2 interpolated the bands from 1256 irreducible k-points. The sums over the Fermi surface are at 300 K, without spin–orbit coupling. The plasma frequency is Drude's, unscreened. All electrons are taken to have one mean free path λ, which isn't calculated. Correlations that make electrons heavier are left out.", "These are the figures of the magnetic order that is given, and can change much with that order.", "The remaining notes are on the crystal's structure and ground state.", "r²SCAN puts the magnetic metals Cr, Fe and Co too low in energy beside many of their compounds, so one that has been made can seem unstable, most of all where that element is among its competing phases.", "r²SCAN can give a metal moments that are too large, or that the real one lacks, and can choose the wrong order."], "caution": "The crystal's structure or ground state is in some doubt; see the notes after the results.", "structure": {"cell": {"a": 5.932, "b": 7.815, "c": 7.982}, "sites": [["Fe", "2a", 0, 0, 0], ["Fe", "2a", 0, 0, 0.4954], ["Fe", "2b", 0.5, 0, 0.5004], ["Fe", "4c", 0.2489, 0, 0.2538], ["Fe", "4d", 0, 0.2469, 0.7523], ["Fe", "4e", 0.5, 0.2449, 0.7528], ["Fe", "8f", 0.2504, 0.249, 0.0018], ["Si", "2b", 0.5, 0, 0.0182], ["Si", "4c", 0.243, 0, 0.7369]], "relaxed_in": "r²SCAN", "starting_structure": "a calculated one from the Alexandria database"}, "values": {"plasma_frequency_eV": 3.48, "rms_fermi_velocity_1e5_m_per_s": 3.48, "resistivity_times_mean_free_path_1e-16_ohm_m2": 18.2, "lowest_plasma_frequency_eV": 3.37, "highest_plasma_frequency_eV": 3.55, "resistivity_times_mean_free_path_along_best_axis_1e-16_ohm_m2": 17.9, "resistivity_times_mean_free_path_along_worst_axis_1e-16_ohm_m2": 18.4, "spin_polarisation_of_current_percent": 78}, "ground_state": {"method": "r²SCAN", "program": "dft", "energy_above_hull_meV_per_atom": 57, "magnetic_order": "ferromagnetic"}, "notes_on_the_results": {"notes": ["The plasma frequency is 3.55 eV along b, 3.52 along c and 3.37 along a, with a root mean square of 3.48.", "The resistivity times λ is 17.9 × 10⁻¹⁶ Ω m² along a, 18.3 along b and 18.4 along c, with a harmonic mean of 18.2.", "The mean plasma frequency is 3.28 eV for the majority spin and 1.16 eV for the minority spin, which add in squares. In these sums the two spins have 0.16 and 0.29 states per eV and atom, with root-mean-square velocities of 5.55 and 1.43 × 10⁵ m/s. With one relaxation time, the current's spin polarisation is 78%, in favour of the majority spin.", "The remaining notes are on the crystal's structure and ground state.", "Another structure of this formula, one built by analogy in space group Pm-3m, lies 40 meV per atom below the crystal."]}, "run_times": {"this_property": ["r²SCAN single point with band energies, 15 runs (16 atoms, 500 k-points, spin-polarised): from 56 s (bands at 80 k-points) to 1.7 min (bands at 245 k-points) on 16 vCPUs (AMD EPYC), summing to 20 min.", "BoltzTraP2, band interpolation and Boltzmann transport, 4 runs (16 atoms, 21 bands): from 9 s (197 irreducible k-points) to 17 s (1,256 irreducible k-points) on 4 vCPUs (AMD EPYC), summing to 48 s.", "Together these used 5.4 vCPU-hours."]}}